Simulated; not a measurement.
{"formula": "AgAuZn14", "space_group": "Amm2", "property": "Mössbauer parameters", "of": {"nucleus": "197Au"}, "method": {"name": "r²SCAN", "program": "dft", "known_error": "Those of linear gold(I) were 11 to 38% too small, and those of square-planar gold(III) up to 1.9 mm/s off, most of all where the measured one is near zero."}, "notes": ["Spin–orbit coupling is left out, which can move the gradients at and beside Au. In our tests it moved some heavy elements' by next to nothing, and Bi's in Bi₂Se₃ by over half."], "values": {"sites": {"Au": {"isomer_shift_mm_per_s": null, "quadrupole_splitting_mm_per_s": -0.41, "Vzz_1e21_V_per_m2": -3.55, "asymmetry": 0.75, "Vzz_axis": "along b (towards a neighbouring Ag)"}}}, "structure": {"cell": {"a": 8.683, "b": 5.616, "c": 9.548}, "sites": [["Ag", "2a", 0, 0, 0], ["Au", "2a", 0, 0, 0.497], ["Zn", "2b", 0.5, 0, 0.1678], ["Zn", "2b", 0.5, 0, 0.6666], ["Zn", "4c", 0.2541, 0, 0.3315], ["Zn", "4c", 0.2577, 0, 0.8329], ["Zn", "4d", 0, 0.2449, 0.7504], ["Zn", "4e", 0.5, 0.2487, 0.4192], ["Zn", "8f", 0.255, 0.2495, 0.5856]], "relaxed_in": "r²SCAN", "starting_structure": "a calculated one from the Alexandria database"}, "ground_state": {"method": "r²SCAN", "program": "dft", "energy_above_hull_meV_per_atom": 34, "magnetic_order": "none"}, "notes_on_the_results": {"notes": ["The parameters are for atoms at rest. Velocities are for the γ ray of 77.3 keV. The splitting has the sign of eQVzz, for the ground level's tabulated quadrupole moment Q of +547 mb (Stone, IAEA, INDC(NDS)-0833, 2021).", "At Au the isomer shift comes out as +2.09 mm/s.", "At Au, a coarser mesh of k-points changes the quadrupole splitting by 0.04 mm/s.", "By Löwdin's projections in the DFT code, Au's d orbitals hold 9.77 electrons, and dxy + dx²−y² − (dxz + dyz)/2 − dz² is −0.02, with z along the axis of Vzz. These counts move charge from anions to cations, so they compare only between sites with like neighbours, and to about 0.03 electron. A positive imbalance makes Vzz more positive, but uneven p orbitals, which aren't counted, often outweigh it.", "The isomer shift is against a source in Pt, from the density at the nucleus by a straight line that is fitted to the measured shifts of 12 sites. It misses those by nearly a fifth of their range, so the shift isn't given as a value."]}, "run_times": {"this_property": ["r²SCAN single point with electric field gradients (16 atoms, 864 k-points): 3.7 min on 4 vCPUs (Intel Xeon).", "r²SCAN single point with electric field gradients on a coarser k-mesh as a check (16 atoms, 384 k-points): 81 s on 4 vCPUs (Intel Xeon).", "r²SCAN single point (16 atoms, 1,008 k-points): 95 s on 16 vCPUs (Intel Xeon).", "Together these used 46 vCPU-minutes."]}}